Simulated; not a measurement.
{"formula": "Mn2RhI6", "space_group": "C2/m", "property": "refractive index and optical absorption", "method": {"name": "r²SCAN+U+rVV10 by independent particles, moved to HSE06's gap, without excitons, local fields, phonons or spin–orbit coupling", "program": "dft", "known_error": "We have no test on magnets, and in our tests on 54 other crystals with direct gaps over 1.2 eV, it missed the refractive index measured below the gap by 3% on average."}, "notes": ["Spin–orbit coupling, which is left out, may change the gap and this spectrum.", "HSE06 can hold up moments and open a false gap in a compound that is really a metal, as many with one d electron or a mixed valence are.", "The onsets share the error of HSE06's gap. In our tests on 44 magnetic insulators of 3d metals, HSE06 missed the measured gap, mostly an edge of absorption, by 0.7 eV on average, and was usually too wide.", "The remaining notes are on the crystal's structure and ground state.", "The magnetic orders were compared without spin–orbit coupling, which is strong on Rh, and can change which is lowest.", "r²SCAN+U+rVV10 can choose the wrong magnetic order, or give one to a crystal that really has none."], "caution": "Some of these results are doubtful; see the notes after them.", "values": {"refractive_index_at_long_wavelengths": 2.41, "electronic_permittivity": 5.79, "refractive_index_at_589_nm": 2.69, "refractive_index_at_589_nm_by_polarisation": {"at 7° from c": 2.58, "along b": 2.71, "nearly perpendicular to the bc plane": 2.81}, "birefringence_at_long_wavelengths": 0.131, "birefringence_at_589_nm": 0.228, "abbe_number": null, "onset_of_direct_absorption_at_1_per_μm_eV": 1.58, "onset_above_band_gap_eV": 0.5, "onset_of_direct_absorption_at_10_per_μm_eV": 2.17, "direct_absorption_at_589_nm_per_μm": 5.7, "efficiency_of_an_ideal_solar_cell_0.5_μm_thick_by_direct_absorption_percent": 21.4}, "structure": {"cell": {"a": 15.182, "b": 4.141, "c": 9.726, "beta": 106.52}, "sites": [["Mn", "4i", 0.3285, 0, 0.6729], ["Rh", "2a", 0, 0, 0], ["I", "4i", 0.0295, 0, 0.2832], ["I", "4i", 0.3113, 0, 0.3681], ["I", "4i", 0.369, 0, 0.9746]], "relaxed_in": "r²SCAN+U+rVV10 (U = 1.7 eV on Mn)", "starting_structure": "a calculated one from the Alexandria database"}, "ground_state": {"method": "r²SCAN+U+rVV10", "program": "dft", "energy_above_hull_meV_per_atom": 62, "magnetic_order": "antiferromagnetic"}, "notes_on_the_results": {"notes": ["Every transition is moved up by 0.78 eV, which makes the least direct gap 1.09 eV, as in HSE06. That is also its band gap, to within 0.02 eV.", "The transition across r²SCAN+U+rVV10's least direct gap is forbidden or nearly so: its Kane energy 2|p|²/m is under 0.01 eV. The first transition at that point whose mean Kane energy is 1 eV or more lies 2.38 eV higher.", "Direct absorption that is under 1 per μm, but can still matter in a thick piece, begins at the least direct gap of 1.09 eV.", "Some polarisation reaches 1 per μm at 1.30 eV, and each has done so by 1.72 eV. But they don't all reach it at once until 2.44 eV.", "Up to 8 eV, the mean ε₂, smoothed by 0.1 eV, has peaks of 1.5 at 2.2 eV and 2.7 at 3.0 eV.", "Light of 589 nm lies above the direct gap, so the index there is the real part of a complex one, which we haven't tested and which can change fast with the wavelength. The mean index rises by 0.2430 from 656 to 486 nm, for an Abbe number of 7.0, which doesn't count, since the crystal absorbs at or near those wavelengths.", "Sunlight (AM1.5G) offers 44.5 mA/cm² above the band gap of 1.08 eV, of which a film 500 nm thick on a mirror, with no reflection at its front, absorbs 29.7. With only the radiative loss of a perfect absorber with that gap, a film's efficiency would be 21.4%. That is as uncertain as the absorption near the edge.", "The shift exceeds the gap that it corrects, so the strength of the absorption near the edge is uncertain. Where that absorption is strong, the index is uncertain too, even at long wavelengths. In a magnet one shift for all transitions is crude, and those within an ion's own shell, which colour many such crystals, are missing. Local fields would lower the index and the absorption most for light polarised perpendicular to its layers. In our tests on four layered semiconductors, that index less the one within the layers was 0.2 to 0.6 too high, so a large birefringence may be half the real one, and a small one many times too small or of the wrong sign. If p, d or f levels of I form a band edge, spin–orbit coupling mixes them, which can brighten a weak or forbidden transition, though not one that parity forbids, and can shrink the spread between polarisations.", "The remaining notes are on the crystal's structure and ground state.", "The ground state's band edges weren't searched for again with spin–orbit coupling, so its gap with that may be too wide.", "The crystal has moments on Rh, which has no U, and in our tests on such compounds so narrow a gap in r²SCAN+U+rVV10 was typically a seventh of HSE06's."]}, "run_times": {"this_property": ["HSE06 single point with band energies (18 atoms, 24 k-points, bands at 7 k-points, spin-polarised): 4.4 min on 32 vCPUs (Intel Xeon).", "r²SCAN+U+rVV10 single point with independent-particle optics (18 atoms, 192 k-points, 280 bands, k·p interpolation between the k-points, spin-polarised): 5.6 min on 16 vCPUs (Intel Xeon).", "r²SCAN+U+rVV10 single point with independent-particle optics (18 atoms, 192 k-points, 1 k-point for the optics, 54 empty bands, spin-polarised): 3.0 min on 16 vCPUs (Intel Xeon).", "Together these used 4.6 vCPU-hours."]}}